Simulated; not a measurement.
{"formula": "CaMo2O4", "space_group": "Fd-3m", "property": "band gap", "method": {"name": "HSE06, without phonons or spin–orbit coupling", "program": "dft", "known_error": "In our one test on a magnet of a 4d or 5d metal HSE06's gap was about 2 eV wider than the measured one, and in 44 magnetic insulators of 3d metals it missed by 0.7 eV on average."}, "notes": ["Whether the gap is direct is judged in the zone of the magnetic cell, which is twice as large as the crystal's primitive cell and folds its bands.", "Excitations within a partly filled d shell can absorb light far below this gap.", "An atomic sphere holds only a third to three quarters of a 4d or 5d ion's spin.", "The remaining notes are on the crystal's structure and ground state.", "The gap in r²SCAN+U may be too narrow, but a U on Mo or W can also open a gap in a crystal that is really a metal.", "r²SCAN+U can choose the wrong magnetic order, or give one to a crystal that really has none."], "caution": "Some of these results are doubtful; see the notes after them.", "structure": {"origin_choice": 2, "cell": {"a": 9.142}, "sites": [["Ca", "8a", 0.125, 0.125, 0.125], ["Mo", "16d", 0.5, 0.5, 0.5], ["O", "32e", 0.2656, 0.2656, 0.2656]], "relaxed_in": "r²SCAN+U (U = 2.7 eV on Mo)", "starting_structure": "a calculated one from the Materials Project"}, "values": {"band_gap_eV": 2.93, "gap_type": "indirect", "least_direct_gap_eV": 3.0, "sizes_of_the_largest_moments_within_atomic_spheres_μB": {"Mo": 1.73}}, "ground_state": {"method": "r²SCAN+U", "program": "dft", "energy_above_hull_meV_per_atom": 34, "band_gap_eV": 3.03, "magnetic_order": "antiferromagnetic"}, "notes_on_the_results": {"notes": ["HSE06 can hold up moments and open a false gap in a compound of a 4d or 5d metal that is really a metal, as many ruthenates and molybdates are.", "The remaining notes are on the crystal's structure and ground state.", "The crystal lies 34 meV per atom above another structure of this formula, one from the Materials Project in space group Pnma.", "In its magnetic order, a distortion strains the crystal by up to 2.2% and shifts atoms by up to 0.06 Å, which is averaged out in the structure that is given.", "A U works against bonds between atoms of Mo or W, and favours moments in their place: in our tests with r²SCAN, it removed the pairs of MoO₂'s measured structure, and took the real La₂Mo₂O₇ from 9 to 67 meV per atom above the hull. Here such atoms have moments and lie near enough to bond, so those moments, the structure and any gap may be false, and the crystal may seem more stable than it is."]}, "run_times": {"this_property": ["HSE06 single point with band energies (28 atoms, 18 k-points, bands at 4 k-points, spin-polarised): 2.9 min on 16 vCPUs (AMD EPYC).", "PBEsol+U single point (28 atoms, 8 k-points, spin-polarised): 10 s on 4 vCPUs (AMD EPYC).", "HSE06 single point (28 atoms, 18 k-points, spin-polarised): 76 s on 16 vCPUs (AMD EPYC).", "Together these used 67 vCPU-minutes."]}}